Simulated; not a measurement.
{"material": "amorphous Si₅₈B₄₂ oxynitride with 18% N", "nominal_atomic_percent": {"B": 15.9, "N": 11.19, "O": 50.97, "Si": 21.95}, "how_its_cells_were_made": "The learned potential PET-MAD-S 1.6 cooled 6 melts of about 99 atoms (starting temperature 3700 to 4400 K) at 100 to 120 K/ps, with its pressure corrected to DFT's, to 45% of their starting temperature, and then to 300 K in a few ps. VASP, in r²SCAN+rVV10 without spin, then relaxed each glass's atoms and volume at 0 K. Springs kept the hot anions from pairing. So fast a quench leaves more disorder than a real glass has, and the composition may really crystallise or unmix.", "caution": "Some of these results are doubtful; see the notes after them.", "cell": "Number 5 of 6. One cell's values scatter about the glass's.", "atoms_in_the_cell": {"B": 17, "N": 11, "O": 51, "Si": 21}, "structure": {"method": "A learned potential's quench, last relaxed in r²SCAN+rVV10 by our DFT code.", "cubic_cell_side_angstrom": 11.076, "positions_angstrom": {"B": [[6.28, 4.33, 2.35], [2.33, 1.25, 1.3], [10.82, 2.95, 0.3], [1.21, 8.61, 3.48], [2.79, 3.69, 5.07], [2.85, 8.06, 5.11], [4.0, 2.17, 10.74], [6.4, 9.99, 7.61], [9.01, 9.84, 1.41], [5.57, 5.67, 8.65], [10.21, 8.01, 10.96], [0.3, 10.63, 1.91], [3.35, 1.51, 3.68], [8.86, 5.99, 11.04], [7.4, 3.46, 6.02], [1.68, 7.85, 7.22], [4.27, 4.57, 10.59]], "N": [[2.66, 8.72, 3.95], [4.12, 3.45, 0.34], [0.95, 10.98, 9.62], [6.71, 6.28, 8.14], [2.88, 1.33, 11.04], [2.85, 7.42, 6.29], [0.69, 3.67, 0.76], [3.65, 4.54, 5.88], [3.03, 2.0, 2.37], [3.58, 2.5, 4.74], [7.69, 10.05, 1.74]], "O": [[0.56, 7.12, 7.02], [7.97, 7.21, 6.33], [8.76, 0.38, 9.4], [5.57, 4.75, 9.83], [7.45, 2.66, 9.95], [0.02, 5.33, 2.8], [1.21, 6.13, 9.28], [0.69, 9.5, 2.65], [9.49, 2.64, 8.29], [3.74, 10.19, 10.04], [9.44, 8.62, 0.79], [8.15, 5.12, 10.22], [9.06, 6.85, 3.64], [3.51, 0.16, 3.9], [3.14, 0.83, 8.29], [4.34, 5.85, 8.09], [5.75, 0.05, 7.96], [10.08, 10.77, 1.58], [1.74, 8.83, 8.11], [6.7, 3.96, 1.08], [5.31, 9.44, 3.1], [3.39, 5.53, 10.46], [3.24, 9.77, 1.56], [10.49, 2.75, 5.83], [9.66, 5.9, 8.08], [9.77, 6.79, 10.47], [7.75, 9.86, 7.64], [8.67, 5.91, 1.28], [6.78, 7.48, 2.32], [1.29, 6.34, 0.83], [9.84, 2.27, 10.91], [8.08, 4.5, 6.58], [0.68, 4.52, 7.32], [1.48, 3.87, 4.83], [5.75, 8.85, 7.16], [5.33, 6.7, 5.81], [6.22, 3.63, 5.37], [1.21, 0.54, 1.64], [5.04, 3.97, 2.78], [0.32, 8.45, 10.41], [4.98, 2.41, 7.21], [0.53, 7.57, 4.06], [10.18, 9.38, 8.36], [4.91, 1.92, 9.74], [2.62, 4.73, 2.34], [5.42, 8.8, 0.55], [10.47, 5.4, 5.25], [2.98, 7.92, 10.72], [7.1, 5.06, 3.14], [9.68, 0.43, 6.9], [7.94, 2.22, 6.13]], "Si": [[8.88, 1.96, 9.63], [9.13, 10.55, 8.09], [7.01, 4.05, 10.61], [0.23, 4.14, 5.81], [9.43, 2.02, 6.78], [4.75, 3.17, 5.81], [3.67, 3.54, 1.99], [6.42, 7.42, 6.8], [1.13, 4.97, 1.69], [6.42, 9.04, 1.88], [2.54, 0.23, 9.72], [3.99, 6.06, 6.49], [10.55, 6.33, 3.92], [0.55, 9.49, 9.15], [7.9, 6.39, 2.61], [4.7, 1.23, 8.28], [2.13, 6.58, 10.56], [3.76, 9.85, 3.09], [8.24, 5.92, 7.34], [3.89, 9.16, 0.17], [0.2, 5.91, 8.03]]}}, "density": {"method": "The volume that VASP's r²SCAN+rVV10 gave after the learned potential's quench.", "known_error": "It was 4% from the measured density (root mean square) in 45 oxide glasses and dense films.", "g_per_cm3": 2.13}, "thermal_conductivity": {"method": "Calculated by the harmonic theory of Allen and Feldman, in r²SCAN+rVV10 without spin, by our plane-wave PAW DFT code. That relaxed the cell's atoms again at its volume, to 0.003 eV/Å, and found its force constants by perturbation theory, at 500 eV and Γ. They were interpolated to 4×4×4 wavevectors, with the long-ranged forces of the Born charges. A mode's diffusivity sums its couplings to the others by the heat flux, and we gave that sum's delta function a Gaussian's standard deviation of 1.8 meV, which is four spacings of the lower half of the modes. The modes have Bose–Einstein statistics, and the structure is frozen at every temperature. Anharmonicity, the long free paths of sound waves, any electrons' heat and a film's interfaces are left out.", "known_error": "It usually reads low, and it failed its check on films. For about 55 bulk oxide glasses at room temperature, it gave a median 0.8 of the measured value, and 0.65 to 1.1 for eight in ten. About a quarter of those were measured as diffusivities, which we multiplied by our own heat capacities. For 19 oxide and nitride films the median was 0.8 too, but that range was 0.5 to 1.6, and it predicted the changes between one laboratory's films no better than assuming none. In–Zn and In–Ga–Zn oxides read 0.45 to 0.75, and no oxide of Hf or Zr could be checked. Other temperatures are nearly unchecked, and the cold values can be much lower still, as Si₃N₄'s was at 100 K.", "at_300_k_w_per_m_k": 0.823, "along_x_y_and_z_at_300_k_w_per_m_k": [1.04, 0.817, 0.609], "by_temperature_w_per_m_k": {"100 K": 0.385, "150 K": 0.547, "200 K": 0.665, "250 K": 0.754, "300 K": 0.823, "400 K": 0.92, "500 K": 0.985, "600 K": 1.03}}, "dielectric_response": {"method": "Perturbation theory in r²SCAN+rVV10 by our DFT code, on a shifted 2×2×2 mesh, with the ions' part from the harmonic modes at Γ. One soft mode can dominate that part in a cell.", "known_error": "These weren't themselves checked against measurements. In 356 oxide cells both constants were a median 2% above those of a method in VASP, whose static constant erred by about 25% against measured oxides. That one was 1.6 to 1.8 times too high for five of nine films with much La or Zr, and only 0.4 to 0.6 of the four highest measured constants, those of Nb₂O₅, SrTa₂O₆, LaLuO₃ and a bismuth borate.", "electronic_dielectric_constant": 2.38, "static_dielectric_constant": 4.25, "mean_born_charges_e": {"B": 2.19, "N": -1.91, "O": -1.66, "Si": 3.26}}, "notes_on_the_results": {"caution": ["In this cell, as last relaxed in r²SCAN+rVV10 by our DFT code, boron has only two neighbours within 2 Å at 2 of 17 sites. The learned potential's fast quench often leaves such atoms, which a real glass needn't have. In r²SCAN+rVV10, cells with them typically have a harmonic mode at 1,800 to 2,100 cm⁻¹, which cells without them lack."]}, "run_times": ["r²SCAN+rVV10 relaxation, perturbation theory with a field and Allen–Feldman sums in our DFT code (100 atoms): 346 s on 16 vCPUs (AMD EPYC)."]}